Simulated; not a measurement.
{"formula": "Tl2Cu2S3", "space_group": "Pnma", "property": "effective masses", "method": {"name": "r²SCAN without spin–orbit coupling or phonons, as the bare bands' conductivity masses, averaged over each edge's carriers at 300 K", "program": "The DFT code and BoltzTraP2 26.3.1"}, "notes": ["A carrier's mass is the harmonic mean over directions.", "The distance to the next band is the least at one k-point, among the states within 0.1 eV of the edge.", "Spin–orbit coupling splits a degenerate valence top, and can make the holes' density-of-states mass lighter.", "Coordinates of k are in the reciprocal axes of the conventional cell.", "The remaining notes are on the crystal's structure and ground state.", "r²SCAN puts Cu's and Ag's filled d levels too high, so such a compound's gap is typically 0.6 to 1.1 eV too narrow, and can close."], "caution": "Some of these results are doubtful; see the notes after them.", "values": {"electron_mass_mₑ": 0.56, "electron_masses_by_direction_mₑ": {"along b": 0.44, "along a": 0.64, "along c": 0.68}, "electron_density_of_states_mass_mₑ": 0.84, "effective_density_of_conduction_states_at_300_K_per_cm3": 1.9e+19, "conduction_bottom_at": "near k = (0, 0, 0.33)", "distance_to_the_next_conduction_band_eV": 0.0, "hole_mass_mₑ": 1.5, "hole_masses_by_direction_mₑ": {"along b": 0.52, "along c": 24, "along a": 29}, "hole_density_of_states_mass_mₑ": 5.1, "effective_density_of_valence_states_at_300_K_per_cm3": 2.9e+20, "valence_top_at": "near k = (0, 0, 0.33)", "distance_to_the_next_valence_band_eV": 0.0}, "structure": {"cell": {"a": 12.509, "b": 3.981, "c": 12.446}, "sites": [["Tl", "4c", 0.0663, 0.25, 0.2555], ["Tl", "4c", 0.1752, 0.25, 0.5804], ["Cu", "4c", 0.2021, 0.25, 0.8498], ["Cu", "4c", 0.4256, 0.25, 0.4754], ["S", "4c", 0.1253, 0.25, 0.056], ["S", "4c", 0.3635, 0.25, 0.2953], ["S", "4c", 0.381, 0.25, 0.8793]], "relaxed_in": "r²SCAN", "starting_structure": "a calculated one from the Materials Project"}, "ground_state": {"method": "r²SCAN", "program": "dft", "energy_above_hull_meV_per_atom": 38, "magnetic_order": "none"}, "notes_on_the_results": {"notes": ["Two bands meet at the valence top, to within 5 meV.", "The gap of these bands, 0.26 eV, is well under HSE06's with spin–orbit coupling, 0.85, so their edges may be other states than the real ones, or have other shapes.", "The remaining notes are on the crystal's structure and ground state.", "The ground state's band edges weren't searched for again with spin–orbit coupling, so its gap with that may be too wide."], "on_the_method": {"known_error": "These bands' gap is far from HSE06's, which our tests don't cover, and a light band's mass can then be off by a factor of two or more."}}, "run_times": {"this_property": ["r²SCAN single point with band energies, 6 runs (28 atoms, 40 k-points): from 24 s (bands at 28 k-points) to 88 s (bands at 320 k-points) on 16 vCPUs (AMD EPYC), summing to 6.1 min.", "r²SCAN single point with band energies (28 atoms, 40 k-points, bands at 2 k-points): 30 s on 4 vCPUs (AMD EPYC).", "BoltzTraP2, band interpolation and Boltzmann transport (28 atoms, 14 bands, 628 irreducible k-points): 12 s on 4 vCPUs (Intel Xeon).", "Together these used 1.7 vCPU-hours."]}}